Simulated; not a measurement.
{"formula": "AcMg3P3", "space_group": "R-3", "property": "electric field gradients and quadrupole couplings", "method": {"name": "r²SCAN+rVV10", "program": "dft", "known_error": "In our tests on 74 crystals, 83 quadrupole couplings of various elements lay typically 10% from the measured ones, and within 25% four times in five, though small ones can be far off."}, "notes": ["The gradients are for atoms at rest. Vzz is the tensor's principal value of largest size. A coupling is the size of eQVzz/h, for the isotope's tabulated quadrupole moment Q (Stone, IAEA, INDC(NDS)-0833, 2021).", "We haven't compared a gradient at Ac with measurement, so the known error doesn't cover it.", "The values leave out spin–orbit coupling.", "The remaining notes are on the crystal's structure and ground state.", "The gap in r²SCAN+rVV10 is typically 20 to 30% too narrow, by our tests."], "caution": "Some of these results are doubtful; see the notes after them.", "structure": {"cell": {"a": 7.454, "c": 21.722}, "sites": [["Ac", "6c", 0, 0, 0.1668], ["Mg", "18f", 0.0074, 0.3165, 0.6227], ["P", "18f", 0.0042, 0.3518, 0.4105]], "relaxed_in": "r²SCAN+rVV10", "starting_structure": "a calculated one from the Alexandria database"}, "values": {"sites": {"Ac": {"Vzz_1e21_V_per_m2": -9.95, "asymmetry": 0.0}, "Mg": {"Vzz_1e21_V_per_m2": -0.71, "asymmetry": 0.41, "Vzz_axis": "at right angles to c", "isotope": "25Mg", "quadrupole_coupling_size_MHz": 3.41, "highest_NQR_line_MHz": 0.992}, "P": {"Vzz_1e21_V_per_m2": 1.48, "asymmetry": 1.0}}}, "ground_state": {"method": "r²SCAN+rVV10", "program": "dft", "energy_above_hull_meV_per_atom": 39, "magnetic_order": "none"}, "notes_on_the_results": {"notes": ["Where the asymmetry is near 1, Vzz's sign and axis say little."]}, "run_times": {"this_property": ["r²SCAN+rVV10 single point with electric field gradients (14 atoms, 100 k-points): 30 s on 4 vCPUs (Intel Xeon)."]}}